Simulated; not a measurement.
{"formula": "Pd5Au6In", "space_group": "Cmmm", "property": "Bader charges", "method": {"name": "r²SCAN, with Bader's analysis of the density", "program": "our DFT code", "known_error": "In our tests on over 100 crystals, our DFT code's and VASP's mean charges of an element differed by 0.01 e in the median, and by about 0.3 e at most, in perchlorates, where our DFT code's match a calculation with all the electrons."}, "notes": ["Sites are numbered by element in the order of the structure's list, and are given only where an element's atoms differ by 0.05 e or more.", "A Bader charge is not an oxidation state: in a salt it's usually smaller, and in an alloy it also counts how the atoms share the space.", "Our own script averages the atoms' charges, and gives any maximum of the density on a bond between two like atoms of a non-metal or metalloid to those atoms.", "Electrons between the atoms, as in an electride, count as an atom's unless the density has a maximum there.", "The values leave out spin–orbit coupling."], "structure": {"cell": {"a": 4.109, "b": 12.23, "c": 7.91}, "sites": [["Pd", "2a", 0, 0, 0], ["Pd", "4i", 0, 0.3325, 0], ["Pd", "4j", 0, 0.3378, 0.5], ["Au", "4l", 0, 0.5, 0.2399], ["Au", "8n", 0, 0.1687, 0.2473], ["In", "2d", 0, 0, 0.5]], "relaxed_in": "r²SCAN", "starting_structure": "a calculated one from the Alexandria database"}, "values": {"mean_charges_e": {"Pd": 0.01, "Au": -0.18, "In": 0.99}, "charges_of_unlike_sites_e": {"Pd1": 0.05, "Pd2": 0.06, "Pd3": -0.05}, "mean_basin_volumes_Å3": {"Pd": 15.5, "Au": 17.8, "In": 14.3}}, "ground_state": {"method": "r²SCAN", "program": "our DFT code", "energy_above_hull_meV_per_atom": 40, "magnetic_order": "none"}, "run_times": {"this_property": ["Our DFT code, r²SCAN single point with Bader charges (12 atoms, 432 k-points): 77 s on 4 vCPUs (Intel Xeon)."]}}